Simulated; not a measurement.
{"formula": "YSc2HfS6", "space_group": "R3", "property": "band gap", "method": {"name": "HSE06, without phonons or spin–orbit coupling", "program": "dft", "known_error": "In our tests HSE06 left no gap in two magnets that are measured to have one of about 1 eV or more."}, "notes": ["The calculation keeps the crystal's symmetry, so it could miss a gap that needs orbitals or charges to order, or atoms to pair."], "caution": "The crystal's structure or ground state is in some doubt; see the notes after the results.", "structure": {"cell": {"a": 6.532, "c": 17.925}, "sites": [["Y", "3a", 0, 0, 0], ["Sc", "3a", 0, 0, 0.1922], ["Sc", "3a", 0, 0, 0.6942], ["Hf", "3a", 0, 0, 0.5064], ["S", "9b", 0.0032, 0.3204, 0.1017], ["S", "9b", 0.0414, 0.687, 0.2651]], "relaxed_in": "r²SCAN", "starting_structure": "a calculated one from the Alexandria database"}, "values": {"band_gap_eV": 0.0, "sizes_of_the_largest_moments_within_atomic_spheres_μB": {"Sc": 0.18, "Hf": 0.16}}, "ground_state": {"method": "r²SCAN", "program": "dft", "energy_above_hull_meV_per_atom": 83, "band_gap_eV": 0.0, "band_gap_with_spin_orbit_eV": 0.0, "magnetic_order": "ferromagnetic", "kind_of_order_is_decided_in_this_method": false}, "notes_on_the_results": {"notes": ["It isn't counted as a half-metal in HSE06: the minority spin has a gap of 2.90 eV, but the Fermi level lies at or beyond its upper edge.", "The remaining notes are on the crystal's structure and ground state.", "The magnetic order is undecided, since the lowest states are too close to rank with confidence. DFT often gives a metal weak moments that the real one lacks, so this one's may not be real."]}, "run_times": {"this_property": ["HSE06 single point with band energies (10 atoms, 4×4×4 k-mesh, bands at 4 k-points, spin-polarised): 65 s on 16 vCPUs (AMD EPYC)."]}}